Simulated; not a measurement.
{"film": "amorphous In–Zn oxide (In:Zn = 1:5)", "defect": "one H in an oxygen vacancy", "method": "Plane-wave PAW DFT in VASP 6.6.1, with the potentials In_d, Ga_d_GW, Zn, O and H, at 450 eV, in a periodic amorphous cell of about 72 metal atoms, made self-consistent at the one k-point (¼, ¼, ¼). Each run begins with a rough one in PBEsol, which in a charged cell gives a BRMIX warning, as it starts from neutral atoms. Every run is a single point at a structure that r²SCAN relaxed in our DFT code, in a cell that a learned potential had quenched. A defect's structure is a minimum from a search about one site. It needn't be the lowest there, nor its charge the stable one. The cell has one defect for about 100 O, and a uniform background cancels any charge. Its O are matched to the perfect film's by the least movement, which also names any vacant site, and a distance from the defect is from the nearest of that site and its H. r²SCAN and LAK are meta-GGAs, and HSE06 is a screened hybrid. A quadrupole coupling, as NMR sees it, is C_Q = eQV_zz/h, where V_zz is the largest principal value in size of the electric field gradient at the nucleus, with the atoms at rest and no spin. η is that tensor's asymmetry, from 0 to 1, and near 1 the sign of C_Q means little. Q is 2.85783 for ²H, −25.58 for ¹⁷O, 772 for ¹¹⁵In, 107 for ⁷¹Ga and 122 for ⁶⁷Zn, in mb (Pyykkö, Mol. Phys. 116, 1328, 2018), the last good to 8%. The cores are frozen, so their polarisation is left out. The atoms described are any H, any hydroxyl's O, the nearest metal to any H on metal and, where electrons are trapped, the nearby metal or pair of metals whose spheres gain most s electrons in r²SCAN. Beside an H, those must also match the metals that hold the electrons in our DFT code. If that leaves no O or no metal, the most changed one is added, which is that within 4 Å whose 1s level the defect moves most, up or down. In, Ga and Zn count as bonded to O within 2.65, 2.35 and 2.5 Å, and to H within 2.45, 2.2 and 2.25, and H to O within 1.3.", "film's_making": "The film is modelled by 6 cubic, periodic and stoichiometric cells of 150 atoms, with no surface and no hydrogen of their own. A learned potential cooled each from a melt, at 30 K/ps from 1,900 to 700 K, at no pressure. Most compositions were cooled more slowly, but those like this one then tend to crystallise. 2 more of this film's cells were dropped for beginning to crystallise. r²SCAN relaxed the cells to zero pressure, though a cube keeps a shear stress of about 1 GPa, and aged them: it put a vacancy (neutral, and +2) or a proton at each O, or a hydride beside each metal atom, relaxed, undid that and relaxed again, and kept any form that was over 0.04 eV lower with no O–O or metal–metal bond. A wider search can still find lower ones. A sputtered or ALD film isn't made so, and its structure may differ.", "known_errors": "Against PySCF's r²SCAN with all electrons in 11 small molecules, the gradients at In, Ga and Zn were on average 10 to 12% too small with the usual potentials, and 2 to 4% with semicore ones, which free the next s and p shells. With either they were about 4% too small at O, and 3% too large at H. In four cells of amorphous InGaZnO₄, semicore potentials raised In's by 10%, Ga's by 9% and Zn's by 4%. No value here is corrected for that. In five defects' cells with the usual potentials, a cutoff of 600 eV or four k-points moved an element's in r²SCAN by under 1% on average. No larger cell was tried, and no second code has repeated a film.", "lab_check": "Against seven measured couplings of Zn, Ga and O in crystalline oxides and hydroxides, r²SCAN's median miss was 20%, which misses our bar of 15%, LAK's 20% and HSE06's 18%. r²SCAN's were 20 to 26% too small at three Ga, 43% at the one Zn, and up to 17% too large at three O. With semicore potentials, which we tried afterwards, its median miss was 18%. We found none at In or H, or in a film.", "series": "Quadrupole couplings: single H atoms in oxygen vacancies in amorphous In–Zn oxide (In:Zn = 1:5)", "cell": {"name": "cell 2, site 143", "atoms_with_no_defect": "In12 Zn60 O78", "side_Å": 12.24, "film's_density_g/cm³": 5.92}, "charge": "−1", "hydrogen_is": "H on metal", "metals_about_the_vacant_site_in_the_perfect_film": "InZn3", "atoms_within_4_Å_of_the_defect_or_described_below,_by_their_numbers_in_this_cell,_xyz_in_Å": "the vacant site: -0.62 -0.22 0.08; H 149: 0.00 0.00 0.00; Zn 68: 1.06 0.51 -1.17; Zn 29: -0.02 -0.14 1.73; O 147: -2.44 -0.58 -0.84; In 6: -2.46 0.95 0.71; Zn 14: -1.42 -2.29 -1.07; O 107: 1.85 0.02 2.03; O 116: 0.48 -2.75 -0.30; O 78: -1.80 2.05 -1.07; O 123: -1.15 1.47 2.26; O 106: -1.08 -1.36 2.76; Zn 50: 2.21 -1.90 -0.65; O 82: 1.58 2.36 -1.06; O 148: 2.96 -0.07 -0.68; Zn 37: -2.30 0.62 -2.33; O 93: 0.49 -0.01 -3.07; Zn 23: -0.24 3.15 -1.28; Zn 44: -1.68 -3.04 1.86; O 120: -3.77 -0.49 1.62; O 146: -2.70 -3.15 0.24; Zn 16: -0.35 -1.77 -3.31; Zn 69: 1.98 1.74 2.82; O 97: -0.06 3.87 0.50; Zn 28: 3.74 0.62 1.01; In 5: -4.25 -1.73 -0.12; Zn 67: 1.81 3.50 0.59", "about_this_form": ["A wider search in r²SCAN has since found a lower form at this site and charge.", "In r²SCAN this form's highest filled level lies over the conduction edge or within 0.3 eV of it, so in a larger cell the band may take its electrons.", "Its H is bonded as at charge +1, and metals nearby trap the two further electrons. Except in Ga-rich films with no In, such forms nearly always lie over their site's form at +1 in HSE06, even with the Fermi level at the conduction edge."], "nuclei": [{"nucleus": "²H of atom 149", "is": "an H on metal", "neighbours_(and_how_many_O_each_metal_has)": "Zn at 1.66 Å (3 O), Zn at 1.73 Å (3 O); nearest O at 2.65 and 2.75 Å", "C_Q_MHz": {"r²SCAN": 0.067, "LAK": 0.069, "HSE06": 0.071}, "η": {"r²SCAN": 0.21, "LAK": 0.21, "HSE06": 0.2}}, {"nucleus": "¹⁷O of atom 147", "is": "the most changed O within 4 Å", "neighbours_(and_how_many_O_each_metal_has)": "Zn at 1.91 Å (3 O), Zn at 2.01 Å (3 O), In at 2.18 Å (5 O), In at 2.26 Å (5 O)", "from_the_defect_Å": 2.08, "in_the_perfect_film": "Zn at 1.91 Å (4 O), Zn at 2.00 Å (4 O), Zn at 2.01 Å (4 O), Zn at 2.05 Å (4 O)", "moved_from_there_Å": 1.87, "in_the_perfect_film_in_r²SCAN": {"C_Q_MHz": 2.02, "η": 0.92}, "C_Q_MHz": {"r²SCAN": 2.44, "LAK": 2.27, "HSE06": 2.41}, "η": {"r²SCAN": 0.31, "LAK": 0.41, "HSE06": 0.37}}, {"nucleus": "⁶⁷Zn of atom 68", "is": "the nearest metal to an H on metal", "neighbours": "O at 1.92, 2.05 and 2.05 Å; H at 1.66 Å; nearest metal Zn at 2.72 Å", "from_the_defect_Å": 1.66, "in_the_perfect_film": "O at 1.92, 1.98, 2.06 and 2.23 Å; nearest metal Zn at 2.76 Å", "moved_from_there_Å": 0.25, "in_the_perfect_film_in_r²SCAN": {"C_Q_MHz": 22.5, "η": 0.86}, "C_Q_MHz": {"r²SCAN": -12.3, "LAK": -12.4, "HSE06": -12.6}, "η": {"r²SCAN": 0.72, "LAK": 0.76, "HSE06": 0.75}}, {"nucleus": "⁶⁷Zn of atom 14", "is": "a metal with a share of the trapped electrons", "neighbours": "O at 2.01, 2.02 and 2.11 Å; nearest metal Zn at 2.54 Å", "from_the_defect_Å": 2.5, "in_the_perfect_film": "O at 1.91, 1.96, 1.97 and 2.01 Å; nearest metal Zn at 2.76 Å", "moved_from_there_Å": 0.67, "s_electrons_gained_in_r²SCAN": 0.09, "in_the_perfect_film_in_r²SCAN": {"C_Q_MHz": 15.3, "η": 0.81}, "C_Q_MHz": {"r²SCAN": 14.5, "LAK": 15.0, "HSE06": 15.3}, "η": {"r²SCAN": 0.6, "LAK": 0.65, "HSE06": 0.65}}], "other_atoms_within_4_Å": {"columns": "the atom (and its neighbours), its distance from the defect in Å, C_Q in MHz in the perfect film in r²SCAN, the same here in r²SCAN, LAK and HSE06, and η here in r²SCAN", "rows": ["Zn 29 (3 O and 1 H, was 4 O) 1.73 -20.2 -20.7 -20.8 -21.5 0.88", "In 6 (5 O) 2.27 169 125 124 132 0.59", "O 107 (InZn3) 2.75 3.83 3.79 3.63 3.89 0.57", "O 116 (Zn4) 2.78 1.58 1.81 1.69 1.78 0.96", "O 78 (InZn3) 2.81 -2.50 -1.50 -1.41 -1.57 0.56", "O 123 (InZn3) 2.81 3.17 -3.26 -3.05 -3.53 0.94", "O 106 (Zn4) 2.94 2.21 -2.76 -2.66 -2.80 0.89", "Zn 50 (4 O) 2.99 25.1 25.5 26.0 25.9 0.68", "O 82 (Zn4) 3.03 -2.60 2.32 2.17 2.42 0.89", "O 148 (InZn3) 3.04 -2.96 -2.63 -2.52 -2.75 0.66", "Zn 37 (3 O, was 4 O) 3.06 21.2 43.0 43.8 44.2 0.70", "O 93 (Zn4) 3.11 -1.67 1.51 1.46 1.46 0.58", "Zn 23 (4 O) 3.40 14.3 16.1 16.4 16.3 0.27", "Zn 44 (4 O) 3.49 14.9 -19.5 -19.9 -20.7 0.42", "O 120 (In3Zn) 3.51 3.30 2.54 2.39 2.66 0.36", "O 146 (InZn3) 3.60 -3.65 -2.53 -2.54 -2.70 0.26", "Zn 16 (3 O, was 4 O) 3.74 -17.5 23.6 22.7 22.5 0.56", "Zn 69 (4 O) 3.86 -22.1 -21.8 -22.1 -23.1 0.56", "O 97 (Zn4) 3.91 0.84 1.16 1.23 1.10 0.26", "Zn 28 (5 O) 3.92 22.2 31.0 31.8 31.4 0.36", "In 5 (5 O) 3.93 237 225 223 239 0.75", "Zn 67 (4 O) 3.98 35.6 34.8 35.6 -36.2 0.99"]}, "run_times": ["r²SCAN ground state, with core levels and field gradients, in VASP, 2 runs (150 atoms): 463 to 602 s each on 16 vCPUs (AMD EPYC, Intel Xeon).", "LAK ground state, with core levels and field gradients, in VASP (150 atoms): 471 s on 16 vCPUs (AMD EPYC).", "HSE06 ground state, with core levels and field gradients, in VASP (150 atoms): 2,240 s on 16 vCPUs (Intel Xeon)."]}